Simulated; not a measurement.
{"formula": "Ge3SiO8", "space_group": "P3_221", "property": "point defect", "of": {"defect": "interstitial O"}, "method": {"name": "HSE06 supercell at one k-point, with the atoms relaxed from where r²SCAN left them after a search in PBEsol, and corrected for its size, with r²SCAN's changes of energy in a larger supercell of 144 atoms", "program": "VASP 6.6.1, with our DFT code for the band gap and the permittivities, and pydefect 0.10.1 for the correction", "known_error": "This sort of defect wasn't checked systematically, but donors' levels deeper than 0.1 eV were 0.3 eV from measured ones on average, and anion vacancies' 0.5 eV; those tests had no larger supercell and no relaxation in the hybrid."}, "notes": ["Charges from +2 to −2 were calculated, in a supercell of 72 atoms whose images lie 9.9 Å apart. There, at one mean-value k-point, away from Γ, VASP relaxed 76 defect structures with PBEsol, and then, with r²SCAN, the best at each charge that the defect held. A relaxation stops, often at its first step in the second functional, once it is predicted to gain under 4 meV more in the first or 8 meV in the second, and that gain is counted. One that runs out of steps may have up to 50 meV left. The size correction (after Kumagai and Oba) uses a static permittivity of 5.5 to 5.7 by axis.", "Each charge's spin was chosen at a k-point that splits degenerate levels, and in PBEsol unless another came close there, so a higher one may be the true one. Only its likeliest places were calculated, so a lower one may have been missed. Only the nearest neighbours are listed, so longer bonds may be left out.", "The remaining notes are on the crystal's structure and ground state.", "The gap in r²SCAN is typically 20 to 30% too narrow, by our tests."], "caution": "Some of these results are doubtful; see the notes after them.", "values": {"host_band_gap_eV": 5.94, "stable_charges": [2, 1, 0, -1, -2], "transition_levels": [{"charges": "+2/+1", "above_valence_band_eV": 1.56, "below_conduction_band_eV": 4.38}, {"charges": "+1/0", "above_valence_band_eV": 1.7, "below_conduction_band_eV": 4.24}, {"charges": "0/-1", "above_valence_band_eV": 3.62, "below_conduction_band_eV": 2.32}, {"charges": "-1/-2", "above_valence_band_eV": 4.29, "below_conduction_band_eV": 1.65}], "capture_of_a_carrier": {"charge_before": -1, "captures": "hole", "zero_phonon_line_eV": 3.62, "relaxation_energy_eV": 2.89, "mean_phonon_energy_meV": null, "huang_rhys_factor": null, "classical_barrier_to_nonradiative_capture_eV": null, "emission_peak_if_radiative_eV": null, "emission_width_at_300_K_eV": null}}, "structure": {"cell": {"a": 9.944, "c": 5.6}, "sites": [["Ge", "3a", 0.2703, 0, "2/3"], ["Ge", "6c", 0.2274, 0.73, 0.0142], ["Si", "3a", 0.7774, 0, "2/3"], ["O", "6c", 0.0523, 0.7101, 0.109], ["O", "6c", 0.0579, 0.1987, 0.0944], ["O", "6c", 0.1476, 0.4494, 0.4339], ["O", "6c", 0.1943, 0.5485, 0.9233]], "relaxed_in": "r²SCAN", "starting_structure": "an ordered model of a disordered alloy, made by putting other elements into a structure from the Materials Project or the Crystallography Open Database and relaxing it with the learned potential PET-OMat"}, "ground_state": {"method": "r²SCAN", "program": "our DFT code", "energy_above_hull_meV_per_atom": 51, "magnetic_order": "none"}, "notes_on_the_results": {"notes": ["VASP then relaxed the perfect cell and five of the defect's structures in HSE06, on the same lattice. The perfect cell's atoms moved by up to 0.02 Å, which gained 0.06 eV, and the defect's structures were given the same moves beforehand. The valence-band top is the perfect cell's highest level, moved by r²SCAN's step from its k-point to the true top. The gap of 5.94 eV is HSE06's by our DFT code on r²SCAN's structure, plus the 0.09 eV by which relaxing widened it at the cell's k-point.", "With r²SCAN, VASP also relaxed the states that are stable or nearly so in a larger supercell, of 144 atoms whose images lie 11.4 Å apart, and corrected them likewise. That changed their energies by +0.14 eV at +2, +0.06 eV at +1, −0.02 eV at 0, +0.03 eV at −1 and +0.37 eV at −2. HSE06 wasn't run in that cell, and its energies at those charges are given the same changes. A still larger cell might move a level by up to as much again, either way.", "As the Fermi level rises through the gap, the defect's charge goes from +2 to +1, then 0, then −1, then −2. (+2/+1) lies 1.56 eV above the valence-band top and 4.38 eV below the conduction-band bottom. (+1/0) lies 1.70 eV above the valence-band top and 4.24 eV below the conduction-band bottom. (0/−1) lies 3.62 eV above the valence-band top and 2.32 eV below the conduction-band bottom. (−1/−2) lies 4.29 eV above the valence-band top and 1.65 eV below the conduction-band bottom.", "Counting from the valence-band top, the study from r²SCAN's energies, in HSE06's gap of 5.85 eV on r²SCAN's structure, has (+2/+1) at 1.48 eV; (+1/0) at 1.66 eV; (0/−1) at 3.36 eV; (−1/−2) at 4.31 eV.", "At a charge of −2, it has 2 Ge at 1.77 to 1.84 Å, and one O atom has moved 1.3 Å away from it. At a charge of −1, with one unpaired electron and 90% of the atoms' spin on two O, it has 2 Ge at 1.84 to 1.90 Å and 1 O at 2.10 Å, and one O atom has moved 1.1 Å away from it. At a charge of 0, it has 1 O at 1.44 Å and 1 Si at 1.65 Å, and one O atom has moved 0.8 Å away from it. At a charge of +1, with one unpaired electron and 94% of the atoms' spin on two O, it has 1 O at 1.32 Å, and one Ge atom has moved 1.0 Å away from it. At a charge of +2, with two unpaired electrons and 95% of the atoms' spin on two O, it has 1 O at 1.22 Å, and one Ge atom has moved 1.4 Å away from it.", "The defect's own relaxation in HSE06 gained 0.08 eV at +2, 0.04 eV at +1, 0.04 eV at 0, 0.03 eV at −1 and 0.03 eV at −2.", "At a charge of −1 the defect can capture a hole from the valence-band top, which frees 3.62 eV. The atoms then rearrange, by 21.7 amu^½ Å in mass-weighted distance, and give 2.89 eV to phonons, so the emission peaks at 0.73 eV. Of that relaxation, 0.32 eV is the correction for the cell's size, mostly for the ions' polarisation beyond it. The motion and its forces are only those within the cell. An atom moves by 1.5 Å or more, so that distance is too long if a like site lies nearer. By the forces that set off that motion, the phonons' mean energy is 36 meV, and so the Huang–Rhys factor is 80. That makes the band 0.76 eV wide at half its height in the cold, and 0.98 eV at 300 K. The two states' parabolas cross 0.05 eV up, which is the classical barrier to capture without light. Any error in HSE06's gap passes into these energies. One pair of parabolas doesn't describe so long a move, so the phonons' energy, the Huang–Rhys factor and the barrier can't be trusted. By these energies so much of what the capture frees goes to phonons that it would hardly give light, so its peak and width are only for information. In our one test, HSE06 put the emission of C in GaN 0.6 eV too low.", "The charge +1 is stable by only 0.07 eV, which is within this method's error, so it may not be stable at all. HSE06 often makes so wide a gap too narrow, by a few tenths of an eV or, in the widest, by over 2 eV, so levels may lie further from one edge or both than is given, and one just inside the true gap may be missed."]}, "run_times": {"this_property": ["Our DFT code, r²SCAN single point (36 atoms, 36 k-points): 34 s on 4 vCPUs (Intel Xeon 6975P-C).", "Our DFT code, HSE06 single point with band energies (36 atoms, 16 k-points, bands at 2 k-points): 92 s on 16 vCPUs (AMD EPYC).", "Our DFT code, r²SCAN single point with band energies (36 atoms, 36 k-points, bands at 4 k-points): 26 s on 4 vCPUs (AMD EPYC).", "Our DFT code, r²SCAN DFPT Γ-point phonons, permittivity and Born charges with their ground state (36 atoms, 36 k-points, further k-points of its own for the field's response): 3.3 min on 16 vCPUs (AMD EPYC).", "pydefect, finite-size charge corrections, 67 runs: 2 to 4 s each on 4 vCPUs, summing to 2.6 min.", "Its runs, timed or not, include those on the perfect crystal, and the semilocal search for the defect's structures."]}}